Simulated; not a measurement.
{"material": "amorphous Sb₃₉Ge₅Se₅₆", "family": "selector and phase-change alloys", "design": {"base": "Se", "second": "Ge", "second_percent": 5, "third": "Sb", "third_percent": 39, "fourth": null, "fourth_percent": 0}, "nominal_atomic_percent": {"Ge": 5.0, "Sb": 39.0, "Se": 56.0}, "method": "One cell of this glass, which learned potentials quenched from the melt and DFT then relaxed. One cell's values scatter about the glass's. The melts were cooled under a load, which was chosen to bring six trial glasses near their measured densities. So fast a quench leaves more disorder than a real glass has, and the composition may really crystallise or unmix. VASP then calculated the cells in r²SCAN+rVV10 at one k-point, without spin. A cell counts as relaxed if no force is over 0.15 eV/Å. A learned potential proposes how the ions follow a strain or a field, and directions in which it slides are pinned. That can leave one cell's modulus a fifth too high. The moduli are Voigt's averages, an upper bound. Neighbours are counted within 0.4 Å of the sum of their covalent radii but not across four-membered rings, and their means are over the atoms. The mean bond length averages each kind of bond's median. The formation energy is from the elements' crystals and molecules, whose runs had their own cutoff and k-meshes, with no correction. The electrons' responses are plain r²SCAN's. The spectrum is of independent electrons on a finer mesh, with the empty bands raised by HSE06's shift. Tauc's line is fitted where α is 100,000 to 400,000 per cm. The index is at 1550 nm, from that spectrum alone. The index leaves out the defects' absorption, below the Tauc gap or under 0.25 eV in r²SCAN. A nearly gapless cell's index can be a fifth from the others'.", "check_against_measurements": {"summary": "Against measurements on chalcogenide films and glasses, this method's mean error, and its root-mean-square error in a change, were: density 3% low and 4% (32 cases, and 1 with no value); Young's modulus 14% low and 20% (32 cases); index 7% high and 11% (18 cases); dielectric constant κ 4% high and 24% (8 cases, and 2 with no value); Tauc gap 22% low and 29% (27 cases). Over amorphous materials of all sorts, they were 1% high and 2% for 50 bond lengths, and 1% high and 13% for 53 coordination numbers. Between like materials the Tauc gap did no better than predicting no change. There were too few cases to judge dielectric constant κ. No formation energy or thermal conductivity was compared.", "properties": {"density": {"bar": "met", "least_change_taken_as_resolved": "10%"}, "Young's modulus": {"bar": "missed, with an error in a change of 20%, against a bar of 13% and 44% for predicting no change", "least_change_taken_as_resolved": "22%"}, "refractive index": {"bar": "missed, with an error in a change of 11%, against a bar of 3.5% and 22% for predicting no change", "least_change_taken_as_resolved": "13%"}, "mean bond length": {"bar": "missed, with an error in a change of 2.7% among films, against a bar of 2% and 22% for predicting no change", "least_change_taken_as_resolved": "4%"}, "mean coordination number": {"bar": "missed, with an error in a change of 13% (15% among films), against a bar of 10% and 69% for predicting no change", "least_change_taken_as_resolved": "17%"}}, "failed": {"Tauc gap, between like materials": "an error in a change of 29%, against a bar of 9% and 24% for predicting no change"}}, "atoms_in_the_cell": {"Ge": 5, "Sb": 40, "Se": 57}, "density_g_per_cm3": 5.155, "youngs_modulus_gpa": 18.817, "mean_coordination": 2.588, "mean_bond_length_angstrom": 2.627, "formation_energy_ev_per_atom": -0.158, "bulk_modulus_gpa": 15.157, "shear_modulus_gpa": 7.276, "failures": [], "structure_from_the_learned_potential": {"cubic_cell_side_angstrom": 14.566, "positions_angstrom": {"Ge": [[2.342, 8.705, 10.753], [13.375, 2.36, 0.794], [1.042, 5.354, 10.27], [11.0, 10.324, 0.17], [12.996, 1.341, 7.661]], "Sb": [[2.291, 11.02, 0.509], [1.915, 0.246, 13.64], [12.022, 7.642, 1.551], [4.802, 6.472, 12.752], [4.862, 11.168, 9.019], [4.088, 2.419, 10.719], [14.345, 10.563, 4.035], [6.608, 2.092, 5.101], [13.161, 4.865, 8.089], [3.593, 0.218, 2.997], [10.875, 4.269, 12.442], [9.236, 0.934, 5.046], [2.468, 12.494, 11.919], [8.586, 13.038, 6.702], [3.994, 3.096, 3.392], [7.061, 9.436, 5.493], [13.905, 9.916, 11.602], [5.77, 10.445, 2.092], [7.131, 3.649, 14.008], [2.265, 8.143, 3.617], [0.518, 1.872, 11.69], [2.766, 5.331, 6.158], [9.386, 1.172, 2.093], [8.144, 5.015, 3.065], [9.63, 0.511, 12.922], [8.714, 5.476, 8.723], [5.65, 13.558, 12.413], [8.247, 8.052, 14.555], [6.702, 7.558, 9.353], [0.651, 14.107, 5.527], [10.4, 3.434, 5.949], [14.062, 5.452, 3.718], [12.683, 12.076, 8.548], [10.649, 8.866, 8.853], [9.11, 13.649, 10.374], [13.076, 13.023, 1.376], [6.755, 1.587, 7.928], [3.513, 9.409, 7.035], [2.657, 3.621, 0.881], [7.867, 13.148, 2.134]], "Se": [[10.154, 9.015, 12.971], [12.947, 1.432, 13.185], [11.008, 11.866, 10.6], [4.35, 12.506, 0.584], [1.419, 4.249, 12.355], [4.018, 1.755, 14.127], [12.293, 0.811, 2.362], [10.217, 6.9, 7.145], [12.956, 2.649, 5.67], [1.181, 8.461, 12.796], [7.023, 2.776, 2.057], [4.438, 9.721, 11.175], [8.165, 9.665, 8.944], [7.263, 7.078, 12.257], [4.388, 2.594, 8.113], [6.155, 13.681, 7.315], [13.324, 9.819, 0.535], [6.857, 10.208, 14.329], [0.625, 6.803, 5.816], [3.194, 14.384, 5.554], [0.884, 6.716, 1.912], [0.768, 9.834, 9.403], [11.419, 10.449, 6.933], [1.017, 3.842, 8.447], [10.72, 12.653, 0.163], [4.841, 10.839, 5.286], [7.379, 11.974, 11.333], [2.938, 6.672, 9.689], [12.949, 4.613, 0.822], [5.65, 4.477, 11.253], [0.586, 0.447, 7.996], [5.972, 13.997, 3.765], [7.349, 4.669, 5.506], [12.348, 7.476, 4.051], [10.145, 6.194, 10.796], [13.464, 6.318, 10.293], [1.775, 3.371, 4.78], [14.395, 12.432, 12.058], [3.674, 8.87, 1.341], [12.045, 2.772, 9.296], [9.07, 2.671, 11.516], [6.266, 1.003, 10.885], [8.58, 11.75, 4.442], [0.887, 1.895, 1.828], [7.308, 0.105, 14.15], [5.463, 7.567, 6.936], [1.518, 12.07, 2.799], [6.915, 8.243, 3.223], [4.04, 6.354, 4.054], [3.125, 13.096, 9.461], [10.524, 3.985, 3.43], [9.436, 4.805, 0.022], [12.293, 12.13, 3.665], [10.044, 9.323, 2.099], [5.46, 5.442, 0.483], [0.611, 11.585, 6.289], [11.624, 14.04, 7.194]]}}, "structure_relaxed_by_dft": {"cubic_cell_side_angstrom": 14.637, "positions_angstrom": {"Ge": [[2.243, 8.745, 10.793], [13.469, 2.391, 0.808], [1.033, 5.326, 10.217], [11.073, 10.324, 0.224], [12.857, 1.268, 7.557]], "Sb": [[2.48, 11.176, 0.432], [1.871, 0.307, 13.736], [12.234, 7.694, 1.682], [4.821, 6.407, 12.841], [4.862, 11.241, 9.143], [4.129, 2.41, 10.65], [14.526, 10.657, 3.868], [6.7, 2.033, 5.063], [13.231, 4.776, 8.002], [3.632, 0.246, 2.973], [10.932, 4.23, 12.467], [9.339, 0.915, 4.977], [2.467, 12.654, 11.982], [8.251, 12.384, 7.102], [4.086, 3.147, 3.322], [7.302, 9.837, 5.665], [13.907, 10.045, 11.663], [5.869, 10.327, 2.184], [7.191, 3.678, 14.051], [2.386, 8.255, 3.691], [0.468, 1.85, 11.711], [2.947, 5.403, 6.191], [9.384, 1.232, 2.119], [8.049, 5.088, 3.115], [9.605, 0.504, 12.912], [8.759, 5.507, 8.851], [5.621, 13.668, 12.493], [8.344, 8.031, 0.16], [6.754, 7.581, 9.531], [0.565, 14.138, 5.441], [10.334, 3.485, 5.809], [14.252, 5.579, 3.873], [12.548, 12.201, 8.5], [10.806, 8.818, 8.937], [9.036, 13.633, 10.379], [13.079, 13.165, 1.354], [6.886, 1.425, 7.9], [3.695, 9.415, 7.083], [2.669, 3.666, 0.858], [7.865, 13.278, 2.2]], "Se": [[10.25, 8.966, 13.122], [13.005, 1.465, 13.256], [11.0, 11.935, 10.636], [4.555, 12.618, 0.537], [1.401, 4.216, 12.316], [3.986, 1.809, 14.088], [12.321, 0.859, 2.343], [10.197, 6.95, 7.229], [12.932, 2.619, 5.596], [1.058, 8.519, 12.836], [7.043, 2.773, 2.026], [4.322, 9.779, 11.27], [8.357, 9.596, 9.44], [7.288, 7.0, 12.448], [4.607, 2.643, 8.061], [6.022, 13.65, 7.371], [13.419, 9.896, 0.565], [7.01, 10.211, 14.503], [0.814, 6.924, 5.886], [3.087, 14.61, 5.524], [0.933, 6.81, 2.002], [0.695, 9.904, 9.451], [11.326, 10.462, 6.962], [1.046, 3.822, 8.383], [10.702, 12.659, 0.213], [4.913, 10.914, 5.312], [7.348, 12.013, 11.515], [2.918, 6.719, 9.756], [13.088, 4.641, 0.833], [5.664, 4.449, 11.287], [0.352, 0.302, 7.942], [5.964, 14.061, 3.88], [7.375, 4.684, 5.58], [12.568, 7.67, 4.198], [10.175, 6.245, 10.903], [13.52, 6.247, 10.22], [1.906, 3.487, 4.768], [14.466, 12.547, 12.145], [3.706, 8.923, 1.32], [12.075, 2.758, 9.244], [9.101, 2.663, 11.49], [6.267, 0.955, 10.811], [8.715, 11.93, 4.457], [0.944, 1.899, 1.812], [7.343, 0.183, 14.185], [5.715, 7.724, 7.042], [1.564, 12.283, 2.665], [7.049, 8.314, 3.259], [4.194, 6.498, 4.103], [3.068, 13.161, 9.507], [10.537, 4.333, 3.365], [9.56, 4.7, 0.005], [12.436, 12.204, 3.665], [10.153, 9.288, 2.173], [5.423, 5.37, 0.512], [0.616, 11.608, 6.185], [11.267, 14.139, 7.309]]}}, "run_times": ["melt and quench on a learned NEP in LAMMPS, and an anneal on PET-MAD-S 1.6, 6 runs (98 to 102 atoms): 1,221 to 1,324 s each on 4 vCPUs (AMD EPYC).", "r²SCAN+rVV10 relaxation in VASP, 6 runs (98 to 102 atoms): 590 to 1,713 s each on 16 vCPUs (AMD EPYC, Intel Xeon).", "r²SCAN response to a field in VASP, with no result: 7,030 s on 16 vCPUs (AMD EPYC).", "r²SCAN+rVV10 elastic constants in VASP, 5 runs (98 to 102 atoms): 933 to 1,772 s each on 16 vCPUs (AMD EPYC).", "HSE06 levels in VASP, 3 runs (98 to 102 atoms): 206 to 250 s each on 16 vCPUs (AMD EPYC).", "r²SCAN optical spectrum in VASP, 3 runs (98 to 102 atoms): 346 to 691 s each on 16 vCPUs (AMD EPYC, Intel Xeon).", "r²SCAN response to a field in VASP, 2 runs (98 to 102 atoms): 1,951 to 4,708 s each on 16 vCPUs (AMD EPYC, Intel Xeon).", "r²SCAN+rVV10 force constants in VASP, 2 runs (98 to 102 atoms): 429 to 544 s each on 16 vCPUs (AMD EPYC, Intel Xeon)."]}